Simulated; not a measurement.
{"formula": "Sr2Cu(AsO4)2", "space_group": "C2/m", "property": "orbital make-up of the electronic states", "method": {"name": "r²SCAN+U (U = 3 eV on Cu), with Löwdin's projections of the states", "program": "our DFT code", "known_error": "In our tests on eleven compounds of Cr to Ni, VASP's U, which acts on other orbitals than our DFT code's, gave the d states 1 to 9 points more of the valence edge, in one made the lowest empty state another band's, and moved the d states' centre up by up to 0.4 eV and the anion's p down by up to 0.6 in the five where those were compared, while another choice of orbitals often changes a share by 10 to 60% of itself."}, "notes": ["Our DFT code projects the states on free atoms' orbitals, made orthogonal by Löwdin's method, and our own script averages over energy, so counts and shares are approximate.", "A shell's centre is the mean energy of the middle 80% of its filled states, over all its element's atoms, and its marks are the means around their 10% and 90% points. Its count includes its share of the bonds, so a formally empty shell has one too.", "What a shell has below the lowest energy that is counted, as in the 2s bands of N, O and F, is left out, so its count can be short.", "Energies are from the valence-band top, and states are counted down to −12 eV, or −17 for As 4s. A shell may have gaps between its marks, so its centre is a mean and needn't be a level. Weight in a distant band can pull a mark far out, and the centre too.", "The U lowers the filled states of the shell that it acts on and raises the empty ones, so these figures depend on its size.", "The shares of the highest filled and the lowest empty state are means over any states that are degenerate with them. Those within 0.3 eV can differ, since a flatter band nearby can outweigh that state.", "The rest of the states lies in shells that aren't named, such as most elements' outer s, or in no orbital, as between the atoms. Most metals' empty p shells aren't projected on, so their neighbours' counts and shares take in part of that weight.", "The empty d shell of Sr is projected on for the shares, and not for the counts.", "The d shell of Sr is wide enough to take in part of the neighbours' states, so its weight in the filled states can be too high.", "The remaining notes are on the crystal's structure and ground state.", "In our tests on ten oxides and oxychlorides of divalent Cu, the gap in r²SCAN with a U missed measured ones by 0.4 eV on average, and was from 1.0 too narrow to 0.4 too wide.", "r²SCAN+U can choose the wrong magnetic order, or give one to a crystal that really has none."], "caution": "The crystal's structure or ground state is in some doubt; see the notes after the results.", "values": {"filled_shells": {"Cu 3d": {"electrons_per_atom": 9.2, "centre_eV": -3.25, "lower_mark_eV": -5.3, "upper_mark_eV": -1.6}, "As 4s": {"electrons_per_atom": 0.5, "centre_eV": -8.14, "lower_mark_eV": -8.5, "upper_mark_eV": -6.6}, "As 4p": {"electrons_per_atom": 1.2, "centre_eV": -4.46, "lower_mark_eV": -5.6, "upper_mark_eV": -2.7}, "O 2p": {"electrons_per_atom": 5.1, "centre_eV": -2.27, "lower_mark_eV": -5.6, "upper_mark_eV": -0.7}}, "shares_within_0.3_eV_of_the_valence_band_top_percent": {"O 2p": 78, "Cu 3d": 18, "Sr 4d": 1, "the rest": 3}, "shares_within_0.3_eV_of_the_conduction_band_bottom_percent": {"Cu 3d": 65, "O 2p": 27, "As 4p": 1, "Sr 4d": 1, "the rest": 6}, "shares_of_the_highest_filled_state_percent": {"O 2p": 79, "Cu 3d": 17, "the rest": 3}, "shares_of_the_lowest_empty_state_percent": {"Cu 3d": 66, "O 2p": 25, "As 4p": 1, "Sr 4d": 1, "the rest": 6}}, "structure": {"cell": {"a": 11.82, "b": 5.257, "c": 6.8, "beta": 108.74}, "sites": [["Sr", "4i", 0.3314, 0, 0.276], ["Cu", "2a", 0, 0, 0], ["As", "4i", 0.3553, 0, 0.787], ["O", "4i", 0.2139, 0, 0.6262], ["O", "4i", 0.4519, 0, 0.6556], ["O", "8j", 0.1297, 0.244, 0.0508]], "relaxed_in": "r²SCAN+U (U = 3 eV on Cu)", "starting_structure": "a calculated one, made by putting other elements into a structure from the Materials Project or the Crystallography Open Database and relaxing it with the learned potential PET-OMat"}, "ground_state": {"method": "r²SCAN+U", "program": "our DFT code", "energy_above_hull_meV_per_atom": 9, "magnetic_order": "antiferromagnetic"}, "notes_on_the_results": {"notes": ["The remaining notes are on the crystal's structure and ground state.", "The electrons with a U may settle in several states, and this is the lowest that a search found in this cell."]}, "run_times": {"this_property": ["Our DFT code, r²SCAN+U single point with density of states, 2 runs (26 atoms, 48 k-points, 486-point k-mesh for the density of states, spin-polarised): 1.9 to 2.3 min each on 16 vCPUs (AMD EPYC).", "Of these, the runs added for the analysis of the shells (methods run: r²SCAN+U) used 31 vCPU-minutes.", "Of these, the runs added for the analysis of the band edges (methods run: r²SCAN+U) used 37 vCPU-minutes.", "A calculation may also rest on runs that weren't added for it."]}}